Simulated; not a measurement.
{"formula": "Sr2Zn2As3", "space_group": "C2/m", "property": "infrared spectrum", "method": {"name": "r²SCAN, from the harmonic vibrations at Γ and the Born charges", "program": "dft", "known_error": "In our tests of r²SCAN on 200 measured infrared and Raman lines of 41 crystals, half of the frequencies were within 1.6% and nine in ten within 7%, soft ones worst, but no intensity was compared with a measurement."}, "notes": ["By symmetry, the optical modes are 14Ag + 7Bg, seen in Raman spectra alone; and 6Au + 12Bu, seen in infrared spectra alone.", "Only a few kinds of bond are examined in naming a mode's motion, so it may also stretch others.", "The lines are at their harmonic, transverse frequencies. Stability away from Γ wasn't calculated. Intensities are areas, averaged over directions and for a mole of the formula as it's written. A relative one has the largest as 100, and is null where symmetry forbids the line. Brackets give the direction of the field that is absorbed. Only the main shares of the kinetic energy are given."], "caution": "The crystal's structure or ground state is in some doubt; see the notes after the results.", "structure": {"cell": {"a": 16.28, "b": 4.28, "c": 11.967, "beta": 126.31}, "sites": [["Sr", "4i", 0.1069, 0, 0.4505], ["Sr", "4i", 0.2337, 0, 0.8369], ["Zn", "4i", 0.0879, 0, 0.1493], ["Zn", "4i", 0.4618, 0, 0.187], ["As", "4i", 0.109, 0, 0.9563], ["As", "4i", 0.3498, 0, 0.7059], ["As", "4i", 0.4252, 0, 0.3751]], "relaxed_in": "r²SCAN", "starting_structure": "a measured one from the Crystallography Open Database"}, "values": {"infrared_active_lines": 18, "strongest_line_cm-1": 170, "its_intensity_km_per_mol": 389, "total_intensity_km_per_mol": 1712, "highest_polar_longitudinal_frequency_cm-1": 222, "lines": [{"frequency_cm-1": 63, "symmetry": "Bg", "relative_intensity": null, "raman_active": true, "kinetic_energy": "As 53%, Sr 29%, Zn 19%"}, {"frequency_cm-1": 63, "symmetry": "Ag", "relative_intensity": null, "raman_active": true, "kinetic_energy": "Zn 55%, As 35%"}, {"frequency_cm-1": 65, "symmetry": "Bg", "relative_intensity": null, "raman_active": true, "kinetic_energy": "Zn 43%, As 41%, Sr 16%"}, {"frequency_cm-1": 72, "symmetry": "Bu (⊥ b)", "relative_intensity": 3, "raman_active": false, "kinetic_energy": "Sr 57%, Zn 29%"}, {"frequency_cm-1": 81, "symmetry": "Au (∥ b)", "relative_intensity": 0, "raman_active": false, "kinetic_energy": "As 49%, Zn 40%"}, {"frequency_cm-1": 83, "symmetry": "Ag", "relative_intensity": null, "raman_active": true, "kinetic_energy": "Sr 38%, Zn 37%, As 25%"}, {"frequency_cm-1": 83, "symmetry": "Bg", "relative_intensity": null, "raman_active": true, "kinetic_energy": "As 62%, Zn 35%"}, {"frequency_cm-1": 88, "symmetry": "Au (∥ b)", "relative_intensity": 0, "raman_active": false, "kinetic_energy": "Sr 51%, As 36%"}, {"frequency_cm-1": 92, "symmetry": "Ag", "relative_intensity": null, "raman_active": true, "kinetic_energy": "Sr 41%, As 31%, Zn 28%"}, {"frequency_cm-1": 96, "symmetry": "Ag", "relative_intensity": null, "raman_active": true, "kinetic_energy": "Sr 76%"}, {"frequency_cm-1": 102, "symmetry": "Au (∥ b)", "relative_intensity": 0, "raman_active": false, "kinetic_energy": "Sr 49%, Zn 34%, As 17%"}, {"frequency_cm-1": 102, "symmetry": "Bu (⊥ b)", "relative_intensity": 0, "raman_active": false, "kinetic_energy": "As 50%, Zn 30%, Sr 20%"}, {"frequency_cm-1": 103, "symmetry": "Bu (⊥ b)", "relative_intensity": 6, "raman_active": false, "kinetic_energy": "Zn 52%, Sr 26%, As 22%"}, {"frequency_cm-1": 106, "symmetry": "Bg", "relative_intensity": null, "raman_active": true, "kinetic_energy": "Sr 81%"}, {"frequency_cm-1": 108, "symmetry": "Ag", "relative_intensity": null, "raman_active": true, "kinetic_energy": "Zn 59%, As 26%, Sr 15%"}, {"frequency_cm-1": 118, "symmetry": "Bg", "relative_intensity": null, "raman_active": true, "kinetic_energy": "Sr 65%, As 22%"}, {"frequency_cm-1": 119, "symmetry": "Bu (⊥ b)", "relative_intensity": 8, "raman_active": false, "kinetic_energy": "Zn 64%, Sr 20%, As 16%"}, {"frequency_cm-1": 122, "symmetry": "Bu (⊥ b)", "relative_intensity": 47, "raman_active": false, "kinetic_energy": "Sr 58%, As 33%"}, {"frequency_cm-1": 124, "symmetry": "Ag", "relative_intensity": null, "raman_active": true, "kinetic_energy": "Zn 47%, Sr 27%, As 26%"}, {"frequency_cm-1": 131, "symmetry": "Ag", "relative_intensity": null, "raman_active": true, "kinetic_energy": "Sr 74%, As 22%"}, {"frequency_cm-1": 131, "symmetry": "Bu (⊥ b)", "relative_intensity": 3, "raman_active": false, "kinetic_energy": "As 50%, Sr 40%"}, {"frequency_cm-1": 133, "symmetry": "Au (∥ b)", "relative_intensity": 20, "raman_active": false, "kinetic_energy": "Sr 48%, As 44%"}, {"frequency_cm-1": 143, "symmetry": "Bu (⊥ b)", "relative_intensity": 73, "raman_active": false, "kinetic_energy": "As 60%, Sr 25%", "motion": "stretches Zn–As"}, {"frequency_cm-1": 146, "symmetry": "Ag", "relative_intensity": null, "raman_active": true, "kinetic_energy": "Sr 63%, As 23%"}, {"frequency_cm-1": 152, "symmetry": "Bu (⊥ b)", "relative_intensity": 65, "raman_active": false, "kinetic_energy": "Sr 52%, As 39%"}, {"frequency_cm-1": 154, "symmetry": "Ag", "relative_intensity": null, "raman_active": true, "kinetic_energy": "As 54%, Zn 33%", "motion": "stretches Zn–As"}, {"frequency_cm-1": 159, "symmetry": "Bu (⊥ b)", "relative_intensity": 8, "raman_active": false, "kinetic_energy": "As 58%, Zn 26%, Sr 16%"}, {"frequency_cm-1": 170, "symmetry": "Au (∥ b)", "relative_intensity": 100, "raman_active": false, "kinetic_energy": "As 54%, Zn 42%", "motion": "stretches Zn–As"}, {"frequency_cm-1": 172, "symmetry": "Ag", "relative_intensity": null, "raman_active": true, "kinetic_energy": "As 67%, Sr 19%", "motion": "stretches Zn–As"}, {"frequency_cm-1": 173, "symmetry": "Bg", "relative_intensity": null, "raman_active": true, "kinetic_energy": "As 60%, Zn 37%", "motion": "stretches Zn–As"}, {"frequency_cm-1": 180, "symmetry": "Bu (⊥ b)", "relative_intensity": 7, "raman_active": false, "kinetic_energy": "As 60%, Zn 36%", "motion": "stretches Zn–As"}, {"frequency_cm-1": 187, "symmetry": "Ag", "relative_intensity": null, "raman_active": true, "kinetic_energy": "As 74%, Zn 18%", "motion": "stretches Zn–As"}, {"frequency_cm-1": 190, "symmetry": "Au (∥ b)", "relative_intensity": 24, "raman_active": false, "kinetic_energy": "As 58%, Zn 38%", "motion": "stretches Zn–As"}, {"frequency_cm-1": 190, "symmetry": "Bg", "relative_intensity": null, "raman_active": true, "kinetic_energy": "As 54%, Zn 41%", "motion": "stretches Zn–As"}, {"frequency_cm-1": 193, "symmetry": "Bu (⊥ b)", "relative_intensity": 54, "raman_active": false, "kinetic_energy": "As 63%, Zn 29%", "motion": "stretches Zn–As"}, {"frequency_cm-1": 200, "symmetry": "Ag", "relative_intensity": null, "raman_active": true, "kinetic_energy": "As 60%, Zn 29%", "motion": "stretches Zn–As"}, {"frequency_cm-1": 208, "symmetry": "Ag", "relative_intensity": null, "raman_active": true, "kinetic_energy": "As 49%, Zn 49%", "motion": "stretches Zn–As"}, {"frequency_cm-1": 211, "symmetry": "Bu (⊥ b)", "relative_intensity": 22, "raman_active": false, "kinetic_energy": "As 49%, Zn 42%", "motion": "stretches Zn–As"}, {"frequency_cm-1": 241, "symmetry": "Ag", "relative_intensity": null, "raman_active": true, "kinetic_energy": "As 94%", "motion": "stretches As–As"}]}, "ground_state": {"method": "r²SCAN", "program": "dft", "energy_above_hull_meV_per_atom": 0, "magnetic_order": "none"}, "notes_on_the_results": {"notes": ["The Born charges, as means over directions and each element's atoms, are 2.45 for Sr, 1.82 for Zn and −2.85 for As. A line's dipole needn't follow from the mean Born charges, since their principal values run from 1.93 to 3.30 for Sr, from 1.13 to 2.17 for Zn and from −3.44 to −2.00 for As.", "The remaining notes are on the crystal's structure and ground state.", "In r²SCAN, a gap as narrow as this crystal's is often half the real one, or less."]}, "run_times": {"this_property": ["r²SCAN DFPT Γ-point phonons, permittivity and Born charges with their ground state (14 atoms, 120 k-points, further k-points of its own for the field's response): 12 s on one H100 GPU."]}}